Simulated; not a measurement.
{"formula": "In4As3P", "space_group": "Pmm2", "property": "Pockels effect", "method": {"name": "r²SCAN perturbation theory for χ⁽²⁾, the Raman tensors and the Born charges, and r²SCAN+rVV10 finite displacements for the vibrations at Γ, in a clamped cell at 0 K and at low optical frequency", "program": "The DFT code, with our own scripts for combining those by Veithen, Gonze and Ghosez's formula", "known_error": "The error of these figures isn't known, since our tests against measurement counted no such run."}, "notes": ["A direction in square brackets is a lattice vector's."], "caution": "Some of these results are doubtful; see the notes after them.", "structure": {"cell": {"a": 4.264, "b": 8.531, "c": 6.032}, "sites": [["In", "1a", 0, 0, 0], ["In", "1b", 0, 0.5, 0.0153], ["In", "2h", 0.5, 0.2559, 0.4997], ["As", "1c", 0.5, 0, 0.2544], ["As", "2g", 0, 0.2536, 0.7538], ["P", "1d", 0.5, 0.5, 0.2533]], "relaxed_in": "r²SCAN+rVV10", "starting_structure": "a calculated one from the Materials Project"}, "values": {"largest_r_pm_per_V": null, "largest_n3r_pm_per_V": null, "largest_n3r_over_the_permittivity_along_the_field_pm_per_V": null}, "ground_state": {"method": "r²SCAN+rVV10", "program": "dft", "energy_above_hull_meV_per_atom": 2, "magnetic_order": "none"}, "notes_on_the_results": {"notes": ["This run failed a check, so its figures are only in these notes, as calculated, and aren't given as values. In r²SCAN+rVV10 the least direct gap is only 0.33 eV, which is too small for us to rely on a response of third order.", "The electrons' response keeps r²SCAN's own gap, which is about 0.4 eV on its k-mesh, though a mesh can miss the band edges. The cell is clamped, as above its acoustic resonances, so the part that a piezoelectric strain adds is left out.", "r in pm/V, with its electrons' and its ions' parts in brackets, and x, y and z along a, b and c: r₄₂ = +3.62 (+5.70, −2.08), r₅₁ = −3.54 (−5.73, +2.18), r₂₃ = +3.53 (+5.68, −2.15), r₁₃ = −3.37 (−5.67, +2.30), r₃₃ = +0.19 (+0.17, +0.01), and symmetry gives the rest.", "The largest coefficient for any polarisation of the light and direction of the field is 4.18 pm/V, for light polarised along [011] and a field along [011]. The clamped permittivity along that field is 14.9.", "Of that coefficient, taken as positive, the electrons give +6.61 pm/V and the ions −2.43. The ions' largest parts come from the vibrations at 217 cm⁻¹ (−1.05 pm/V, with its kinetic energy 64% on As and 36% on In), 212 cm⁻¹ (−0.49 pm/V, with 72% on As and 27% on In) and 312 cm⁻¹ (−0.30 pm/V, with 86% on P and 12% on In).", "The electrons' refractive index n at low frequency is 3.487 for light polarised along a, 3.476 along b and 3.471 along c. A field E changes the refractive index n by −n³rE/2.", "The product n³r reaches 175 pm/V, for about the same light and field as r.", "The ratio of n³r to the clamped permittivity along the field reaches 11.7 pm/V, for about the same light and field as r.", "The k-points, the basis and the real-space grids leave an error of up to about 12% of the largest entry of χ⁽²⁾ or of the Raman tensors. That is the program's own bound, whose part from the k-points was 2 to 25 times the true error in our tests.", "The remaining notes are on the crystal's structure and ground state.", "In r²SCAN+rVV10, a gap as narrow as this crystal's is often half the real one, or less."]}, "run_times": {"this_property": ["r²SCAN DFPT Raman tensors and χ⁽²⁾ with their ground state (8 atoms, 72 k-points, 1,120-point k-mesh for the field's response in a reduced basis): 22 min on 16 vCPUs (AMD EPYC).", "r²SCAN+rVV10 finite-difference Γ-point phonons with their ground state (8 atoms, 180 k-points): 2.3 min on 16 vCPUs (AMD EPYC).", "r²SCAN DFPT permittivity and Born charges with their ground state (8 atoms, 180 k-points, 2,520-point k-mesh for the field's response in a reduced basis): 3.6 min on 16 vCPUs (AMD EPYC).", "Together these used 7.4 vCPU-hours."]}}